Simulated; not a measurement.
{"formula": "Mg2HfO4", "space_group": "C2/m", "property": "lattice thermal conductivity", "of": {"temperature_K": 600}, "method": {"name": "the phonons' Boltzmann equation with three-phonon, four-phonon and isotope scattering, and wave-like tunnelling between branches, on forces from r²SCAN", "program": "The DFT code, phono3py 4.13 and FourPhonon 1.3, with our own scripts for the force constants", "known_error": "In our test of r²SCAN near 300 K on 7 crystals with such strongly damped phonons, it was typically a factor of 1.4 from the measured value, and mostly too low."}, "notes": ["The crystal is taken as perfectly ordered, and any mixing of its elements on one kind of site, as in a solid solution, would usually lower the conductivity, and greatly if their masses differ widely.", "The conductivity is a mean over directions, for the perfect lattice as it is at 0 K, whether or not that survives to this temperature.", "The force constants were fitted to the forces in 206 randomly displaced supercells, with Born charges found by perturbation theory with r²SCAN.", "The strongest bonds set the cubic forces' share, which says little of a loosely held atom.", "The carriers' medians are weighted by the heat that each mode carries, and that of the free path needn't be the product of the other two. These medians follow whichever modes still carry the heat, so more scattering can raise them.", "Branches are counted from the lowest at each wavevector.", "The phonons' mesh has 1,650 wavevectors, and a listed mode's share of the heat is that of all its equivalent wavevectors together. The modes nearest Γ also stand for the longer waves that the mesh misses, so their shares, and those of the lowest frequencies, depend on the mesh. The four-phonon rates are sampled at random, so the lifetime and share of a mode that is scattered mostly that way can be far off.", "Tunnelling between branches is in the conductivity, and is left out of the shares of the heat and of the medians.", "The grains' walls are taken to scatter every phonon. The values by axis within one grain have the bulk crystal's tunnelling.", "An element's sites are numbered in the order in which the structure lists them.", "Wavevectors q are in the reciprocal axes of the conventional cell.", "The values leave out spin–orbit coupling.", "The remaining notes are on the crystal's structure and ground state.", "The gap in r²SCAN is typically 20 to 30% too narrow, by our tests."], "caution": "Some of these results are doubtful; see the notes after them.", "structure": {"cell": {"a": 10.979, "b": 3.302, "c": 5.133, "beta": 106.39}, "sites": [["Mg", "4i", 0.3538, 0, 0.4777], ["Hf", "2a", 0, 0, 0], ["O", "4i", 0.1628, 0, 0.3217], ["O", "4i", 0.4478, 0, 0.2057]], "relaxed_in": "r²SCAN", "starting_structure": "a calculated one from the Alexandria database"}, "values": {"conductivity_W_per_m_K": 6.2, "conductivity_by_axis_W_per_m_K": {"a": 4.5, "b": 8.0, "c": 5.5}, "principal_conductivities_W_per_m_K": [4.2, 6.3, 8.0], "isotopically_pure_conductivity_W_per_m_K": 6.2, "conductivity_in_100_nm_grains_W_per_m_K": 4.0, "conductivity_by_axis_within_one_100_nm_grain_W_per_m_K": {"a": 2.7, "b": 5.8, "c": 3.2}, "frequency_below_which_heat_is_carried_in_100_nm_grains_cm-1": {"50%": 86, "90%": 401}, "percent_of_heat_by_the_lowest_three_branches_in_100_nm_grains": 70, "lattice_thermal_diffusivity_mm2_per_s": 2.1, "isochoric_heat_capacity_MJ_per_m3_K": 2.99, "heat_carriers": {"median_free_path_nm": 42, "median_speed_km_per_s": 3.5, "median_lifetime_ps": 11, "percent_of_heat_capacity_that_carries_half_the_heat": 0.44}, "frequency_below_which_heat_is_carried_cm-1": {"50%": 59, "90%": 326}, "percent_of_heat_by_frequency_cm-1": {"0 to 50": 44, "50 to 100": 28, "100 to 150": 9, "150 to 200": 3, "200 to 250": 3, "250 to 300": 2, "300 to 350": 3, "350 to 400": 2, "400 to 450": 2, "over 450": 4}, "percent_of_heat_by_branch": {"1": 33, "2": 28, "3": 20, "4": 2, "5": 2, "6": 1, "7 to 21": 13}, "modes_that_carry_the_most_heat": [{"branch": 1, "at": "q = (1/5, 0, 0)", "equivalent_wavevectors": 2, "frequency_cm-1": 23, "speed_km_per_s": 3.8, "lifetime_ps": 200, "percent_of_heat": 5.2}, {"branch": 1, "at": "q = (0, 0, 1/11)", "equivalent_wavevectors": 2, "frequency_cm-1": 23, "speed_km_per_s": 3.9, "lifetime_ps": 160, "percent_of_heat": 4.1}, {"branch": 2, "at": "q = (0, 1/15, 0)", "equivalent_wavevectors": 2, "frequency_cm-1": 29, "speed_km_per_s": 4.2, "lifetime_ps": 98, "percent_of_heat": 3.5}, {"branch": 1, "at": "q = (0, 1/15, 1/11)", "equivalent_wavevectors": 4, "frequency_cm-1": 30, "speed_km_per_s": 3.9, "lifetime_ps": 55, "percent_of_heat": 2.6}, {"branch": 2, "at": "q = (1/5, 0, 0)", "equivalent_wavevectors": 2, "frequency_cm-1": 23, "speed_km_per_s": 3.9, "lifetime_ps": 93, "percent_of_heat": 2.5}, {"branch": 1, "at": "q = (1/5, 0, −1/11)", "equivalent_wavevectors": 2, "frequency_cm-1": 17, "speed_km_per_s": 2.2, "lifetime_ps": 290, "percent_of_heat": 2.4}, {"branch": 1, "at": "q = (0, 1/15, 0)", "equivalent_wavevectors": 2, "frequency_cm-1": 15, "speed_km_per_s": 2.4, "lifetime_ps": 190, "percent_of_heat": 2.2}, {"branch": 3, "at": "q = (0, 1/15, 1/11)", "equivalent_wavevectors": 4, "frequency_cm-1": 63, "speed_km_per_s": 6.7, "lifetime_ps": 15, "percent_of_heat": 2.2}], "heat_capacity_weighted_anharmonic_linewidth_percent_of_frequency": 4.6, "cubic_forces_at_classical_thermal_displacements_percent_of_harmonic": 21, "four_phonon_percent_of_heat_carrying_phonons_scattering": 16, "tunnelling_percent_of_conductivity": 8}, "ground_state": {"method": "r²SCAN", "program": "dft", "energy_above_hull_meV_per_atom": 90, "magnetic_order": "none"}, "notes_on_the_results": {"notes": ["The direction of the lowest principal value lies 22° from a.", "The conductivity would be 18% higher without four-phonon scattering, and 1% lower in the relaxation-time approximation.", "Our own correction for the longest sound waves, which phono3py's mesh samples poorly, gives 15% of the conductivity.", "Tunnelling isn't calculated again for the mean values without four-phonon scattering, with one isotope of each element and in grains, but is held at 0.52 W/(m K).", "By the fitted force constants, the lowest optical mode at Γ is 143 cm⁻¹, moving the atoms mostly along b, with 37% of its kinetic energy on Hf, 34% on Mg and 28% on O (22% on O1); and the lowest mode of the waves that double the cell, at q = (1, 0, 1/2), is 55 cm⁻¹, moving the atoms mostly along b, with 78% of its kinetic energy on Hf and 14% on O.", "At 600 K its phonons are strongly damped. Heat then also shifts their frequencies, which is left out, and can change the value by a third or more.", "A separate calculation of its harmonic spectrum, by frozen waves, found no imaginary mode at its own wavevectors."]}, "run_times": {"this_property": ["Drawing of randomly displaced supercells: 2 s on 4 vCPUs (AMD EPYC).", "r²SCAN single point, 210 runs: from 5 s (21 atoms, 12 k-points) to 26 s (35 atoms, 12 k-points) on 4 vCPUs (AMD EPYC), summing to 42 min.", "r²SCAN DFPT permittivity and Born charges with their ground state (7 atoms, 120 k-points, further k-points of its own for the field's response): 9 s on 16 vCPUs (AMD EPYC).", "phono3py and FourPhonon, phonon Boltzmann transport with three-phonon scattering and randomly sampled four-phonon processes, after a fit of force constants to given forces (7 atoms, 1,650 three-phonon q-points): 7.2 min on 16 vCPUs (AMD EPYC).", "Together these used 4.8 vCPU-hours."]}}